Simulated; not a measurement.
{"material": "amorphous SiO₂/largely crystalline HfO₂ with an oxide layer of 75% C and 25% La", "family": "dipole layers between amorphous silica and largely crystalline hafnia", "design": {"dopant": "La", "codopant": "C", "share": 75}, "added_cations_1e14_per_cm2": {"C": 5.44, "La": 1.81}, "method": "Learned potentials made this structure. NEP89 quenched the two films, and PET-MAD relaxed them, and then, with every mass set to 25 u, melted the middle of the stack at 5000 K, held it at 3200 K for 4.5 ps, cooled it to 1400 K in 9 ps and then to 100 K, and relaxed it. r²SCAN at 500 eV (PAW, Γ point, dipole correction) then relaxed it for up to 12 steps, towards 0.12 eV/Å. Atoms tagged 0 stayed where the potentials put them, and those tagged 2 moved as one body. The undoped stacks' and crystalline oxides' values were calculated beforehand in the DFT code, with the same PAW files. A threshold shift is the vacuum step of a blank, which is the same stack with a layer of HfO₂, less this stack's. In trials with C alone, no chain of bonds joined the silica to the hafnia in 12 of 16 cells. The shift of such a cell is that of two separate faces with the oxide between them, and not of a bonded gate stack. About half of the carbon was free CO₂.", "check_against_measurements": "This method missed its check: for six elements, differences between mean shifts were 0.32 V off, where 0.25 was allowed and predicting no change gives 0.44. That supports a large change's direction, and not its size. The other quantities are unchecked.", "limits": "There is no silicon channel, gate metal or fixed charge, and the layer was put at the interface by hand. The potentials have no explicit long-range electrostatics. PET-MAD's energies favour large dipoles more than r²SCAN's do, so it probably exaggerates differences between layers. The slab's free faces can set its gap. The melt's height is fixed by an assumed volume for each oxide, which the added thickness mostly repeats.", "note": "This is one small glass. Its step scatters from glass to glass by 0.6 to 1.2 V, depending on the layer, so only the mean of many is a prediction. A state's shares are as the DFT code divides it among the atoms, and another division would give other shares.", "zero_of_the_shifts": "The blank only adds HfO₂ to HfO₂, which should shift nothing, yet its vacuum step lies 0.26 ± 0.05 V from that of the stack with no layer, for an unknown cause. So the zero of these shifts is unsure by about that much, and those from the blank were mostly more negative than the measured ones.", "r2SCAN": {"vacuum_step_hafnia_less_silica_eV": -1.009, "slab_gap_eV": 4.234, "highest_filled_state_shares": {"Si": 0.0, "O": 0.93, "Hf": 0.06, "La": 0.02, "C": 0.0}, "lowest_empty_state_shares": {"Si": 0.0, "O": 0.4, "Hf": 0.6, "La": 0.0, "C": 0.0}, "threshold_shift_V": -0.824, "largest_force_left_eV_per_angstrom": 2.2, "dopants": {"C": {"effective_coordination_number": 2.46, "oxygen_bond_angstrom": 1.221, "share_of_its_oxygens_on_Si": 0.13, "share_of_its_oxygens_on_Hf": 0.33}, "La": {"effective_coordination_number": 4.82, "oxygen_bond_angstrom": 2.399, "share_of_its_oxygens_on_Si": 0.08, "share_of_its_oxygens_on_Hf": 0.83}}, "Si_O_Si_bridges": 45, "oxygens_on_one_Si": 6, "O_O_bonds": 0}, "structure_from_the_learned_potentials": {"cell_angstrom": [10.5, 10.5, 30.0], "elements": "Si O O O O Si O Si O O O O O O O O Si O O O O Si Si O Si Si Si Si O O O O O O O O O Si O O O Si Si O O O Si O Si Si Si Si O O Si O O O O O O O Si Si O O Si Si O Si O O Hf O O O Hf O O Hf O Hf Hf Hf O O O Hf Hf Hf O O O O O O O O O O O Hf O Hf Hf O O O Hf Hf O Hf O Hf O O O O O Hf Hf O O O O O Hf O O O O Hf Hf O Hf O O O O O O O Hf Hf O O O O O La O O O O C C C C O C La O O O O C O", "tags": "11111001100110100000000001110111011111111100100110011011011010110000000121211111112121121212121212212222112111111121222221222111221221112222122211111111111111111111111", "positions_angstrom": [[1.594, 9.448, 11.272], [5.867, 4.434, 11.294], [6.47, 10.48, 14.288], [1.878, 7.844, 11.147], [4.204, 0.215, 10.263], [8.188, 0.898, 6.704], [1.486, 5.811, 5.055], [4.293, 0.023, 11.868], [0.605, 5.62, 12.041], [5.612, 6.841, 7.051], [10.018, 4.666, 8.314], [5.346, 9.329, 12.218], [9.547, 3.868, 13.469], [2.063, 1.444, 7.675], [8.913, 9.117, 10.103], [3.98, 1.221, 5.726], [5.26, 0.381, 6.297], [0.76, 6.857, 7.37], [5.217, 0.581, 7.897], [10.128, 4.132, 5.808], [8.543, 2.496, 7.03], [6.962, 6.324, 7.85], [1.515, 7.2, 5.964], [6.756, 0.891, 5.892], [4.861, 9.972, 9.006], [1.861, 6.204, 11.146], [9.335, 2.29, 10.264], [6.631, 9.337, 13.189], [9.312, 0.175, 5.729], [4.622, 4.278, 13.579], [8.469, 5.19, 11.418], [3.335, 5.621, 11.6], [3.102, 7.544, 6.178], [0.152, 9.658, 11.999], [6.652, 7.954, 14.066], [2.759, 10.101, 12.23], [6.277, 9.388, 9.59], [9.872, 4.54, 12.026], [1.526, 10.302, 9.876], [10.275, 1.662, 9.078], [6.771, 5.518, 9.25], [5.985, 1.48, 13.896], [1.259, 4.335, 5.768], [4.125, 8.691, 8.312], [1.604, 5.722, 9.625], [7.865, 5.227, 6.984], [2.407, 1.551, 6.044], [8.806, 9.869, 17.294], [8.595, 2.955, 14.444], [0.943, 5.465, 8.191], [9.067, 4.085, 7.063], [7.752, 9.151, 8.979], [6.602, 5.86, 14.512], [0.387, 9.993, 7.594], [9.155, 9.956, 11.457], [9.388, 1.886, 15.377], [1.448, 0.438, 5.348], [8.908, 1.033, 11.202], [1.971, 2.849, 13.026], [7.754, 7.709, 8.283], [7.944, 3.136, 9.924], [8.077, 10.421, 8.049], [7.277, 4.56, 10.465], [4.748, 5.132, 12.255], [0.643, 8.482, 5.411], [5.111, 9.277, 5.972], [0.287, 9.986, 5.971], [4.492, 8.036, 6.856], [2.027, 2.975, 5.311], [0.948, 0.635, 8.595], [1.867, 4.512, 7.271], [10.299, 3.321, 11.045], [8.38, 9.794, 23.407], [0.515, 6.662, 20.617], [4.5, 9.787, 24.893], [5.209, 9.878, 17.032], [9.623, 0.999, 20.773], [1.296, 3.259, 17.622], [8.468, 9.809, 21.302], [2.314, 6.304, 19.532], [9.111, 8.213, 18.764], [5.672, 4.074, 15.295], [0.546, 1.033, 24.504], [1.949, 10.055, 19.537], [7.265, 1.045, 23.124], [8.542, 6.408, 21.305], [3.682, 4.369, 19.152], [5.797, 1.04, 24.517], [4.688, 4.318, 20.899], [3.137, 6.278, 23.413], [0.353, 9.733, 20.689], [1.691, 9.78, 24.931], [1.511, 5.515, 17.757], [4.5, 6.282, 24.895], [4.464, 5.082, 16.37], [1.692, 6.278, 24.932], [0.171, 4.588, 16.266], [6.945, 6.294, 24.945], [1.695, 2.779, 24.931], [4.903, 1.316, 12.652], [4.55, 4.538, 22.929], [0.548, 8.031, 24.508], [4.546, 1.035, 22.932], [0.547, 4.531, 24.507], [9.847, 1.066, 17.178], [3.37, 2.743, 21.288], [4.503, 2.79, 24.886], [0.954, 0.352, 17.91], [7.414, 3.252, 19.304], [9.629, 8.122, 20.762], [7.359, 2.307, 13.514], [4.659, 0.885, 20.783], [9.452, 7.876, 16.597], [9.923, 4.859, 20.811], [9.793, 1.045, 22.92], [6.252, 5.133, 20.003], [9.797, 8.039, 22.924], [4.55, 8.03, 22.935], [9.75, 9.794, 24.878], [5.796, 4.54, 24.519], [8.383, 6.294, 23.413], [3.26, 9.898, 21.241], [7.268, 8.042, 23.127], [6.946, 2.792, 24.939], [6.942, 9.792, 24.936], [6.597, 3.938, 17.652], [2.252, 2.818, 19.422], [8.873, 1.704, 18.856], [2.019, 1.03, 23.116], [9.751, 6.288, 24.886], [8.751, 2.885, 21.218], [8.381, 2.795, 23.408], [3.136, 9.781, 23.414], [1.246, 4.367, 20.227], [5.32, 5.617, 18.059], [1.976, 8.208, 19.014], [9.794, 4.542, 22.923], [2.023, 8.029, 23.123], [7.267, 4.547, 23.129], [2.019, 4.53, 23.118], [0.928, 1.624, 20.307], [9.753, 2.79, 24.88], [5.798, 8.038, 24.522], [3.135, 2.782, 23.409], [2.257, 1.54, 14.918], [5.314, 2.132, 15.187], [2.013, 8.079, 14.626], [6.776, 6.782, 17.612], [5.475, 6.627, 12.722], [8.563, 5.668, 16.922], [3.486, 6.097, 21.284], [5.903, 2.584, 20.525], [7.79, 3.954, 15.418], [6.292, 1.215, 17.929], [1.275, 8.918, 14.927], [2.118, 2.201, 13.976], [5.748, 0.294, 17.474], [1.0, 4.475, 17.195], [4.231, 7.01, 18.994], [6.227, 6.771, 13.769], [5.509, 7.892, 20.671], [8.073, 9.419, 12.517], [0.531, 9.763, 15.206], [8.947, 4.587, 19.098], [3.423, 1.092, 19.174], [9.141, 8.633, 17.53], [5.855, 9.982, 20.248]]}, "structure_after_r2SCAN": {"cell_angstrom": [10.5, 10.5, 30.0], "elements": "Si O O O O Si O Si O O O O O O O O Si O O O O Si Si O Si Si Si Si O O O O O O O O O Si O O O Si Si O O O Si O Si Si Si Si O O Si O O O O O O O Si Si O O Si Si O Si O O Hf O O O Hf O O Hf O Hf Hf Hf O O O Hf Hf Hf O O O O O O O O O O O Hf O Hf Hf O O O Hf Hf O Hf O Hf O O O O O Hf Hf O O O O O Hf O O O O Hf Hf O Hf O O O O O O O Hf Hf O O O O O La O O O O C C C C O C La O O O O C O", "tags": "11111001100110100000000001110111011111111100100110011011011010110000000121211111112121121212121212212222112111111121222221222111221221112222122211111111111111111111111", "positions_angstrom": [[1.527, 9.464, 11.277], [5.791, 4.518, 11.305], [6.367, 10.589, 14.27], [1.771, 7.86, 11.148], [4.174, 0.198, 10.254], [8.188, 0.898, 6.704], [1.486, 5.811, 5.055], [4.22, 0.036, 11.866], [0.499, 5.66, 12.036], [5.612, 6.841, 7.051], [10.018, 4.666, 8.314], [5.295, 9.367, 12.238], [9.2, 4.169, 13.488], [2.063, 1.444, 7.675], [8.888, 9.109, 10.125], [3.98, 1.221, 5.726], [5.26, 0.381, 6.297], [0.76, 6.857, 7.37], [5.217, 0.581, 7.897], [10.128, 4.132, 5.808], [8.543, 2.496, 7.03], [6.962, 6.324, 7.85], [1.515, 7.2, 5.964], [6.756, 0.891, 5.892], [4.861, 9.972, 9.006], [1.762, 6.228, 11.153], [9.285, 2.319, 10.278], [6.582, 9.416, 13.208], [9.312, 0.175, 5.729], [4.429, 4.277, 13.537], [8.394, 5.301, 11.292], [3.233, 5.655, 11.586], [3.102, 7.544, 6.178], [0.098, 9.722, 12.002], [6.613, 7.988, 14.031], [2.7, 10.09, 12.228], [6.273, 9.393, 9.592], [9.716, 4.64, 12.031], [1.51, 10.293, 9.867], [10.292, 1.691, 9.121], [6.676, 5.506, 9.209], [5.8, 1.58, 13.9], [1.259, 4.335, 5.768], [4.125, 8.691, 8.312], [1.553, 5.728, 9.634], [7.865, 5.227, 6.984], [2.407, 1.551, 6.044], [8.016, 10.592, 17.414], [8.145, 3.342, 14.432], [0.943, 5.465, 8.191], [9.067, 4.085, 7.063], [7.747, 9.152, 8.985], [5.652, 6.216, 14.942], [0.387, 9.993, 7.594], [9.099, 9.99, 11.462], [8.925, 2.351, 15.449], [1.448, 0.438, 5.348], [8.804, 1.047, 11.159], [1.54, 2.849, 13.479], [7.754, 7.709, 8.283], [7.89, 3.17, 9.916], [8.077, 10.421, 8.049], [7.191, 4.59, 10.444], [4.633, 5.169, 12.255], [0.643, 8.482, 5.411], [5.111, 9.277, 5.972], [0.287, 9.986, 5.971], [4.492, 8.036, 6.856], [2.027, 2.975, 5.311], [0.948, 0.635, 8.595], [1.867, 4.512, 7.271], [10.168, 3.337, 11.168], [7.336, 10.504, 23.448], [-0.575, 7.347, 20.534], [3.456, 10.498, 24.935], [4.233, 10.338, 17.196], [8.575, 1.666, 20.836], [0.01, 3.787, 17.752], [7.42, 10.516, 21.347], [1.268, 6.888, 19.538], [8.023, 8.853, 18.794], [5.06, 4.166, 15.452], [-0.498, 1.743, 24.546], [0.945, 10.732, 19.644], [6.221, 1.756, 23.165], [7.494, 7.086, 21.353], [2.658, 4.939, 19.183], [4.753, 1.75, 24.559], [3.68, 4.984, 20.926], [2.094, 6.989, 23.454], [-0.723, 10.39, 20.674], [0.647, 10.491, 24.973], [0.486, 6.008, 17.796], [3.456, 6.992, 24.936], [3.601, 5.096, 16.334], [0.648, 6.988, 24.973], [-0.841, 5.172, 16.247], [5.901, 7.004, 24.987], [0.651, 3.489, 24.972], [4.746, 1.357, 12.644], [3.506, 5.248, 22.971], [-0.496, 8.741, 24.55], [3.502, 1.746, 22.974], [-0.497, 5.241, 24.549], [9.063, 1.833, 17.35], [2.34, 3.442, 21.339], [3.459, 3.5, 24.928], [0.135, 0.986, 17.941], [6.472, 3.935, 19.381], [8.525, 8.803, 20.781], [7.1, 2.478, 13.467], [3.675, 1.6, 20.843], [8.522, 8.581, 16.648], [8.892, 5.569, 20.854], [8.749, 1.755, 22.962], [5.2, 5.725, 19.895], [8.753, 8.749, 22.966], [3.506, 8.74, 22.976], [8.706, 10.504, 24.92], [4.753, 5.251, 24.561], [7.339, 7.004, 23.454], [2.281, 10.572, 21.297], [6.224, 8.752, 23.169], [5.902, 3.502, 24.981], [5.899, 10.502, 24.978], [5.819, 4.46, 17.574], [1.211, 3.461, 19.496], [7.868, 2.38, 18.962], [0.975, 1.741, 23.158], [8.707, 6.999, 24.927], [7.707, 3.6, 21.263], [7.337, 3.505, 23.45], [2.092, 10.492, 23.456], [0.23, 5.026, 20.32], [4.268, 6.043, 17.94], [1.127, 8.871, 19.225], [8.751, 5.252, 22.965], [0.98, 8.739, 23.164], [6.224, 5.258, 23.17], [0.976, 5.24, 23.159], [-0.1, 2.259, 20.369], [8.709, 3.5, 24.922], [4.755, 8.748, 24.563], [2.092, 3.492, 23.451], [1.978, 2.054, 15.626], [5.069, 2.185, 15.188], [1.271, 8.278, 14.791], [5.67, 7.278, 17.5], [5.322, 6.664, 12.769], [7.544, 6.359, 16.885], [2.456, 6.791, 21.262], [4.902, 3.268, 20.592], [7.176, 4.328, 15.28], [5.166, 1.814, 17.978], [0.638, 9.245, 14.903], [1.754, 2.453, 14.553], [4.699, 0.823, 17.581], [-0.112, 5.021, 17.233], [3.133, 7.46, 18.784], [5.829, 6.92, 13.909], [4.149, 8.626, 20.531], [8.026, 9.485, 12.545], [0.006, 10.214, 15.003], [7.952, 5.298, 19.123], [2.422, 1.785, 19.269], [8.205, 9.339, 17.589], [4.813, 10.673, 20.259]]}, "run_times": ["melt and quench of 2 cells with the learned potential PET-MAD, 64 runs (167 atoms): 2,798 to 6,594 s each on 4 vCPUs (AMD EPYC, Intel Xeon).", "r²SCAN relaxation, 121 runs (167 atoms): 194 to 1,022 s each on 16 vCPUs (AMD EPYC, Intel Xeon).", "HSE06 single point, 4 runs (167 atoms): 457 to 934 s each on 16 vCPUs (AMD EPYC, Intel Xeon)."]}